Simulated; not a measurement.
{"formula": "Ba2Sr4Sb3O2", "space_group": "I4/mmm", "property": "optical response and colour of a metal", "method": {"name": "r²SCAN+rVV10", "program": "dft", "known_error": "In our tests on 21 metals, its reflectance near 633 nm missed the measured one by 4 percentage points in the median, but by 19 to 28 in copper, TiN and AuAl₂, and in an earlier test by 38 in VN."}, "notes": ["The spectrum is that of independent particles, without local fields or spin–orbit coupling. The free electrons' damping isn't calculated, but taken as 0.1 eV. The transitions between bands are smeared by 0.1 eV, and their lifetimes, which would smooth peaks and dips, are left out.", "A reflectance is a flat surface's at normal incidence, and the colour is that of its mirror reflection in daylight. They and ε are means over polarisations. The film is free-standing and has that mean ε, and the sunlight is AM1.5G. The sphere is far smaller than the wavelength, and a value for a range is a mean over photon energy.", "The lowest plasmon is taken as the first energy at which ε₁ rises through zero with an ε₂ under 2, or under 5 if that zero is sharp. The strongest peak of energy loss can lie far higher."], "values": {"unscreened_plasma_energy_of_free_electrons_eV": 1.73, "least_unscreened_plasma_energy_over_polarisations_eV": 0.63, "polarisation_of_plasmon_and_onset": "across c", "lowest_plasmon_eV": 1.09, "interband_onset_eV": null, "width_of_clear_window_above_plasmon_eV": 1.25, "reflectance_percent": {"450 nm": 29, "550 nm": 20, "633 nm": 17, "650 nm": 16}, "permittivity_at_633_nm": {"ε1": 5.6, "ε2": 0.81}, "interband_ε2": {"0.5 eV": 18, "0.75 eV": 3.7, "1 eV": 4.1, "1.25 eV": 1.3, "1.5 eV": 0.38, "2 eV": 0.8, "3 eV": 5.7, "5 eV": 9.1}, "colour_CIELAB": {"L*": 52, "a*": 0, "b*": -14, "C*": 14}, "sunlight_absorbed_by_an_opaque_piece_percent": 75, "daylight_through_a_10_nm_film_percent": 82, "width_of_hyperbolic_range_eV": 0.0, "absorption_of_a_small_sphere_in_water_um2_per_um3": {"400 to 700 nm": 5.8, "700 to 1350 nm": 7.3}, "mean_interband_ε2_from_800_to_2500_nm": 4.0}, "structure": {"cell": {"a": 5.059, "c": 27.019}, "sites": [["Ba", "4e", 0, 0, 0.3073], ["Sr", "8g", 0, 0.5, 0.0817], ["Sb", "2a", 0, 0, 0], ["Sb", "4e", 0, 0, 0.1707], ["O", "4e", 0, 0, 0.4015]], "relaxed_in": "r²SCAN+rVV10", "starting_structure": "a calculated one from the Alexandria database"}, "ground_state": {"method": "r²SCAN+rVV10", "program": "dft", "energy_above_hull_meV_per_atom": 90, "magnetic_order": "none"}, "notes_on_the_results": {"notes": ["The free electrons' plasma energy is 1.73 eV (2.1 across c and 0.6 along c). The plasmon is given for light polarised across c, where the crystal conducts best. With the transitions between bands, the lowest plasmon lies at 1.09 eV, where that polarisation's ε₁ rises through zero and ε₂, with the free electrons' part, is 0.88. By axis, the lowest plasmons are: 1.09 eV across c and none under 8 eV (a zero at 0.71 eV is too damped) along c.", "Up to 8 eV, the mean ε₂ of the transitions between bands has local peaks of 6.6 at 2.9 eV and 9.4 at 4.9 eV. For light polarised across c, the ε₂ of the transitions between bands is already over 1 at 0.3 eV, the lowest energy that is looked at, so no onset is given. But it falls under 1 higher up. Counting only energies below 5 eV, it stays there longest from 0.94 eV, and that stretch ends at 2.34 eV. It stays under 1 from the plasmon up to 2.34 eV, which is a clear window of 1.25 eV.", "Between 0.5 and 5 eV, a small sphere of it in water absorbs with its most prominent peak at 0.89 eV, where its cross-section for each volume is 36 μm² per μm³ and ε is −3.2 + 1.8i for the polarisation that absorbs most. By 5 eV that cross-section has risen further, to 45. The sphere's plasmon needs ε₁ near −3.5 and a small ε₂.", "From 5.06 eV to 5.52 eV, ε₁ is negative for one polarisation and positive for another, and that is the widest of several such stretches. But to count as hyperbolic it has to be larger in size than ε₂ in both, and no such range is 0.05 eV wide. Within that stretch it comes nearest at 5.32 eV, where ε is −0.68 + 6.6i across c and 2.2 + 6.9i along c."]}, "run_times": {"this_property": ["r²SCAN+rVV10 single point with independent-particle optics (11 atoms, 243 k-points, 182 bands, k·p interpolation between the k-points): 2.7 min on 4 vCPUs (AMD EPYC)."]}}